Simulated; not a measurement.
{"formula": "Y2CoZn", "space_group": "P2_1/m", "property": "Bader charges", "method": {"name": "r²SCAN, with Bader's analysis of the density", "program": "our DFT code", "known_error": "In our tests on over 100 crystals, our DFT code's and VASP's mean charges of an element differed by 0.01 e in the median, and by about 0.3 e at most, in perchlorates, where our DFT code's match a calculation with all the electrons."}, "notes": ["A Bader charge is not an oxidation state: in a salt it's usually smaller, and in an alloy it also counts how the atoms share the space.", "Our own script averages the atoms' charges, and gives any maximum of the density on a bond between two like atoms of a non-metal or metalloid to those atoms.", "Electrons between the atoms, as in an electride, count as an atom's unless the density has a maximum there.", "The remaining notes are on the crystal's structure and ground state.", "r²SCAN puts the magnetic metals Cr, Fe and Co too low in energy beside many of their compounds, so one that has been made can seem unstable, most of all where that element is among its competing phases.", "r²SCAN can give a metal moments that are too large, or that the real one lacks, and can choose the wrong order."], "caution": "The crystal's structure or ground state is in some doubt; see the notes after the results.", "structure": {"cell": {"a": 5.833, "b": 4.079, "c": 7.892, "beta": 110.7}, "sites": [["Y", "2e", 0.2111, 0.25, 0.4387], ["Y", "2e", 0.2213, 0.25, 0.9178], ["Co", "2e", 0.6274, 0.25, 0.2812], ["Zn", "2e", 0.6412, 0.25, 0.7834]], "relaxed_in": "r²SCAN", "starting_structure": "a calculated one from the Alexandria database"}, "values": {"mean_charges_e": {"Y": 1.45, "Co": -1.67, "Zn": -1.23}, "mean_basin_volumes_Å3": {"Y": 18.1, "Co": 26.4, "Zn": 25.2}}, "ground_state": {"method": "r²SCAN", "program": "our DFT code", "energy_above_hull_meV_per_atom": 82, "magnetic_order": "antiferromagnetic"}, "notes_on_the_results": {"notes": ["The remaining notes are on the crystal's structure and ground state.", "Another structure of this formula, one built by analogy in space group Fm-3m, lies 58 meV per atom below the crystal."]}, "run_times": {"this_property": ["Our DFT code, r²SCAN single point with Bader charges (8 atoms, 528 k-points, spin-polarised): 1.9 min on 16 vCPUs (Intel Xeon)."]}}